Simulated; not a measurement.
{"subject": "Segregation of Ni in place of Sc to the coincidence interface of Al3Sc(111) with Ti(0001)", "series": ["Guests in place of Sc at the coincidence interface of Al3Sc(111) with Ti(0001), in which the guest changes", "Ni in place of Sc at the interfaces of Al3Sc (L12), in which the other material or the faces that meet changes"], "method": "Plane-wave PAW r²SCAN, at a cutoff of 480 eV, with no spin–orbit coupling, zero-point energy or entropy. The periodic cell has 120 sites and one guest for every 0.87 nm² of the interface, 10.0 Å from its images. Its size is fixed, and its second interface, whose atoms are held, is 14.2 Å away across the Al3Sc. The learned potential PET-MAD proposed forms at the interface from 24 starts. r²SCAN relaxed 4 of those forms, mostly the likeliest to be lowest. The perfect crystal, in a cell of 108 sites, was searched likewise. Throughout, the perfect crystal included, the guest replaces one Sc atom. It may prefer another sort of site, which isn't compared here. A guest beside a vacancy wasn't tried, and a large one may lie lower there. Nor was it tried on the sites of the Ti or inside that, where it may lie lower. Relaxations ran to 0.015 eV/Å, looser than the program's default, on 4 k-points with a Gaussian smearing of 0.25 eV. Each energy is a single point on 27 k-points, at a smearing of 0.15 eV, with a search for lower electronic states, extrapolated to no smearing. In those the program solves a few k-points and interpolates to the rest, which isn't its default, and the search's trials take a coarser mesh. The other cells' meshes are about as dense. The other methods are such single points on r²SCAN's lowest structures, scaled to their own volume of Al3Sc: PBEsol (360 eV, lengths × 0.9961) and RPBE (360 eV, lengths × 1.0128). Neighbours are an element's atoms up to 1.25 times as far as its nearest. A Bader charge is left out where the program warned that the basins are ill-defined. A segregation energy is a form's energy less that of the guest's lowest form in the perfect crystal, so a negative one means that the interface binds it. Whether the guest would dissolve or precipitate isn't tested.", "known_errors": "In our tests on 6 cases at interfaces, twice the area moved the lowest segregation energy by 0.04 eV on average (8% of the mean size, and at most 0.11 eV), and the change in the work of separation by 0.07 eV on average (8% of the mean size, and at most 0.18 eV). Harder searches on other potentials found a form over 0.05 eV lower, in the bulk or at the interface, in none of 20 random cases, and on the faces in 4 of 20. None of those tests had a compound wire or SiO2. ", "lab_check": "Too few measurements could be compared to pass or fail our segregation energies at interfaces. Against the only one, a loosely measured enthalpy at Al's interface with Al₂O₃, r²SCAN bound the guest too weakly, by 57% of the measured size.", "clean_interface": {"method": "r²SCAN", "surface_cells_of_wire_and_partner": [1, 4], "angle_between_their_shortest_lattice_vectors_deg": 0.0, "wire_strain_percent": 0, "partner_principal_strains_percent": [-1.6, -1.6], "wire_thickness_A": 14.2, "partner_thickness_A": 9.5, "wire_atoms_in_a_full_layer": 12, "wire_atoms_added_at_the_interface": 0, "wires_outer_layers": [{"atoms": 12, "spacing_from_the_partners_first_layer_A": 2.37}], "pairs_across_the_interface": {"Al-Ti": {"shortest_A": 2.79, "within_3.37_A": {"pairs_per_nm2": 31.1, "mean_A": 2.86}}, "Sc-Ti": {"shortest_A": 3.02, "within_3.96_A": {"pairs_per_nm2": 10.4, "mean_A": 3.02}}}, "work_of_separation_J_m2": 3.39, "work_of_parting_one_layer_within_the_wire_J_m2": 2.6, "found_by": "learned potentials' searches over translations and the number of the wire's formula units, with the lowest forms relaxed in r²SCAN. The orientation and termination were chosen, and the interface was kept sharp."}, "in_the_perfect_crystal": [{"form": "in place of Sc", "r²SCAN": {"site_without_the_guest": {"neighbours": "12 Al at a mean 2.89 Å", "Voronoi_volume_A3": 17.1}, "guest_off_that_site_A": 0.8, "guest_to_neighbours_A": {"Al": [2.4, 2.4, 2.4, 2.4, 2.85, 2.86, 2.86, 2.86], "Sc": [3.31]}, "guest_Voronoi_volume_A3": 15.4, "largest_move_of_the_host_A": 0.15, "guest_Bader_charge_e": -2.17}}], "at_the_interface": [{"form": "in place of Sc, 1.3 Å from the plane", "such_places_per_nm2": 3.46, "r²SCAN": {"site_without_the_guest": {"neighbours": "9 Al at a mean 2.87 Å and 3 Ti at a mean 3.02 Å", "Voronoi_volume_A3": 17.4}, "guest_to_neighbours_A": {"Al": [2.55, 2.56, 2.57, 2.78, 2.78, 2.79, 2.81, 2.81, 2.82], "Ti": [3.11, 3.12, 3.13]}, "guest_Voronoi_volume_A3": 15.5, "largest_move_of_the_host_A": 0.14, "segregation_energy_eV": -1.07}}, {"form": "in place of Sc, 3.1 Å from the plane", "such_places_per_nm2": 3.46, "r²SCAN": {"site_without_the_guest": {"neighbours": "12 Al at a mean 2.91 Å", "Voronoi_volume_A3": 17.5}, "guest_off_that_site_A": 0.73, "guest_to_neighbours_A": {"Al": [2.45, 2.46, 2.46, 2.46, 2.83, 2.84, 2.85, 2.9], "Sc": [3.38, 4.11, 4.12, 4.21, 4.22]}, "guest_Voronoi_volume_A3": 15.7, "largest_move_of_the_host_A": 0.16, "segregation_energy_eV": 0.05}}], "lowest_form": {"segregation_energy_eV": {"r²SCAN": -1.07, "PBEsol": -1.0, "RPBE": -0.89}, "agreement": "The methods agree on the sign. In r²SCAN, PBEsol and RPBE the interface binds the guest. They span 0.18 eV, or 17% of the largest."}, "cohesion": {"method": "The cell is parted between its two materials by 13 Å of vacuum, with a dipole correction, and relaxed. The change in the work of separation is the guest's energy on the faces less that in its lowest form at the interface (Rice and Wang's measure), so a positive one strengthens it and a negative one embrittles it. This is ideal brittle parting, with no plasticity, and it matters only as far as the guest gathers there. r²SCAN relaxed 6 of the potential's forms on the faces. The two materials stay joined at the cell's second interface.", "lab_check": "This sort missed its lab check, of the sign of a guest's effect on adhesion. With the guest in the lowest form that counted on either face, r²SCAN (in some cases r²SCAN+rVV10) had the right sign in 12 of 13 cases where it lowers a measured adhesion, and in 6 of 11 where it raises one (3 of 11 before we found values on oxides' faces unsound, and stopped counting them). With the guest kept on the wire's face those were 9 of 13 and 9 of 11. Most of the measurements are loose, and a bare face can be far more reactive than a real one.", "doubts": ["Some of these results are doubtful; see the notes after them."], "with_the_guest_on_the_face_of_the_wire": {"form": "in place of Sc, 0.6 Å beneath the outermost plane of the face of Al3Sc, though open to the vacuum", "r²SCAN": {"site_without_the_guest": {"neighbours": "9 Al at a mean 2.88 Å"}, "guest_off_that_site_A": 0.69, "guest_to_neighbours_A": {"Al": [2.39, 2.4, 2.48, 2.49, 2.75, 2.85, 2.9]}, "largest_move_of_the_host_A": 0.17, "guest_Bader_charge_e": -2.06, "change_in_work_function_eV": -0.08, "segregation_energy_eV": -0.48}, "change_in_work_of_separation_eV_per_guest": {"r²SCAN": 0.59, "PBEsol": 0.53, "RPBE": 0.62}, "at_this_coverage": {"r²SCAN": {"J_m2": 0.11, "percent_of_the_clean_work": 3.2}}, "agreement": "The methods agree on the sign. In r²SCAN, PBEsol and RPBE it raises the work of separation of the interface. They span 0.09 eV, or 15% of the largest."}, "with_the_guest_on_the_face_of_the_other_material": {"form": "1.6 Å beyond the outermost plane of the face of Ti, with one Sc site left empty on the other face", "r²SCAN": {"site_without_the_guest": {"neighbours": "9 Al at a mean 2.88 Å"}, "guest_to_neighbours_A": {"Ti": [2.32, 2.32, 2.49]}, "largest_move_of_the_host_A": 0.16, "change_in_work_function_eV": 0.11, "segregation_energy_eV": 0.86}, "change_in_work_of_separation_eV_per_guest": {"r²SCAN": 1.94, "PBEsol": 1.51, "RPBE": 1.47}, "at_this_coverage": {"r²SCAN": {"J_m2": 0.36, "percent_of_the_clean_work": 10.6}}, "agreement": "The methods agree on the sign. In r²SCAN, PBEsol and RPBE it raises the work of this parting, which isn't the easiest. They span 0.47 eV, or 24% of the largest."}, "notes_on_the_results": {"doubts": ["In r²SCAN, PBEsol and RPBE, on the faces, the cell without the guest is magnetic, and the guest can change its moments.", "The clean Al3Sc parts more easily within itself, so this isn't where the joint would break, and its own atoms may also gain by staying on the other face."]}}, "structure": {"about": "The lowest form at the interface, relaxed in r²SCAN, in Å, from the guest outwards. The interface is normal to z.", "cell": [[8.669, 5.005, 0.0], [-8.669, 5.005, 0.0], [-2.89, 1.668, 23.633]], "atoms": "Ni 0.00 0.00 0.00; Al -1.41 -0.80 -1.97; Al 1.43 -0.80 -1.97; Al 0.01 1.65 -1.97; Al -1.36 -2.39 0.34; Al -2.76 0.03 0.34; Al 1.39 -2.39 0.34; Al 2.78 0.03 0.35; Al -1.39 2.42 0.34; Al 1.41 2.41 0.35; Ti -1.42 -0.81 2.65; Ti 1.44 -0.81 2.65; Ti 0.01 1.66 2.65; Sc 0.01 -3.38 -2.08; Sc -2.93 1.72 -2.08; Sc 2.95 1.72 -2.08; Ti 0.01 -3.43 2.57; Ti -2.98 1.74 2.57; Ti 3.00 1.74 2.56; Al 0.01 -1.65 -4.41; Al -1.44 0.85 -4.40; Al 1.46 0.85 -4.40; Al -2.85 -3.28 -2.02; Al -4.28 -0.81 -2.02; Al 2.87 -3.28 -2.02; Al 4.30 -0.81 -2.02; Al 1.44 4.14 -2.02; Al -4.21 -2.42 0.36; Al 4.23 -2.42 0.36; Al 0.01 4.89 0.36; Ti -2.82 -3.29 2.72; Ti -4.27 -0.78 2.73; Ti 4.29 -0.78 2.73; Ti -1.44 4.12 2.73; Ti 1.46 4.12 2.72; Ti 0.01 -1.68 4.88; Ti -1.46 0.87 4.87; Ti 1.48 0.87 4.87; Sc -2.87 -1.64 -4.40; Sc 2.89 -1.64 -4.40; Sc 0.01 3.34 -4.40; Sc -5.76 0.02 0.24; Sc 5.79 0.02 0.25; Ti -2.85 -1.63 5.03; Ti 2.87 -1.63 5.03; Ti 0.01 3.32 5.03; Al -1.43 -4.16 -4.43; Al 1.45 -4.16 -4.43; Al -4.32 0.86 -4.43; Al 4.35 0.86 -4.43; Ti -1.41 -4.16 4.96; Ti -4.32 0.88 4.96; Ti -2.90 3.34 4.96; Ti 4.34 0.88 4.96; Ti -5.83 1.71 2.72; Sc 0.01 0.02 -6.79; Al -1.43 -2.49 -6.79; Al 1.45 -2.49 -6.79; Al -2.88 0.02 -6.79; Al 2.90 0.02 -6.79; Al -1.44 2.52 -6.79; Al 1.46 2.52 -6.79; Al -5.76 -1.65 -4.43; Al 5.78 -1.65 -4.43; Al 7.25 -0.86 -2.02; Ti -1.46 -0.83 7.41; Ti 1.48 -0.83 7.41; Ti 0.01 1.71 7.41; Ti -5.75 -1.66 4.96; Ti 0.01 -3.31 7.31; Ti -2.87 1.68 7.31; Ti 2.89 1.68 7.31; Al 0.01 -4.98 -6.79; Al -4.33 -2.48 -6.79; Al 4.35 -2.48 -6.79; Ti -2.88 -3.29 7.42; Ti -4.30 -0.84 7.42; Ti 4.32 -0.84 7.42; Ti -1.41 4.17 7.42; Ti 1.43 4.17 7.42; Ti -7.23 0.84 4.96; Sc -5.77 0.02 -6.82; Sc 5.79 0.02 -6.81; Al -1.42 -0.81 -9.19; Al 1.44 -0.81 -9.19; Al 0.01 1.67 -9.19; Ti -5.77 1.72 7.42; Sc 0.01 -3.32 -9.16; Sc -2.88 1.69 -9.16; Sc 2.90 1.69 -9.16; Ti 0.01 -1.66 9.65; Ti -1.45 0.86 9.65; Ti 1.47 0.86 9.65; Al -2.88 -3.34 -9.19; Al -4.34 -0.81 -9.19; Al 2.90 -3.34 -9.19; Al 4.36 -0.81 -9.19; Ti -2.88 -1.65 9.85; Ti 2.90 -1.65 9.85; Ti 0.01 3.36 9.85; Ti -1.42 -4.15 9.65; Ti -4.31 0.86 9.65; Ti -2.88 3.34 9.65; Ti 4.33 0.86 9.65; Ti -5.77 -1.66 9.65; Al -7.20 -0.81 -9.19; Al 0.01 -1.60 -11.60; Al -1.39 0.83 -11.60; Al 1.41 0.83 -11.60; Al 7.22 -0.81 -9.19; Sc -2.88 -1.65 -11.48; Sc 2.90 -1.65 -11.48; Sc 0.01 3.36 -11.48; Ti -7.23 0.86 9.65; Al 1.50 -4.18 -11.60; Al -4.37 0.83 -11.60; Al 4.39 0.83 -11.60; Al -5.77 -1.60 -11.60; Al 5.79 -1.60 -11.60; Al 7.19 0.83 -11.60"}, "run_times": ["relaxations with the learned potential PET-MAD, which propose the guest's sites, 3 runs (108 to 120 atoms): 83 to 118 s each on 16 vCPUs (AMD EPYC, Intel Xeon).", "r²SCAN relaxation, 8 runs (108 to 120 atoms): 88 to 1,734 s each on 8 vCPUs (AMD EPYC, AMD EPYC 9755, Intel Xeon, Intel Xeon Platinum 8259CL).", "r²SCAN single point, with a search for lower electronic states, in the DFT code (108 atoms): 342 s on 8 vCPUs (AMD EPYC).", "r²SCAN single point, with a search for lower electronic states, in the DFT code (108 atoms): 24 s on one H200.", "PBEsol stresses of the perfect crystal, for its lattice, in the DFT code (4 atoms): 5 s on 16 vCPUs (AMD EPYC).", "PBEsol single point, with a search for lower electronic states, in the DFT code, 4 runs (108 to 120 atoms): 109 to 425 s each on 8 vCPUs (AMD EPYC, AMD EPYC 9755, Intel Xeon).", "RPBE stresses of the perfect crystal, for its lattice, in the DFT code (4 atoms): 5 s on 16 vCPUs (AMD EPYC).", "RPBE single point, with a search for lower electronic states, in the DFT code, 4 runs (108 to 120 atoms): 111 to 1,199 s each on 8 vCPUs (AMD EPYC, AMD EPYC 9755, Intel Xeon).", "r²SCAN single point, with a search for lower electronic states, in the DFT code (120 atoms): 1,673 s on 16 vCPUs (Intel Xeon).", "r²SCAN single point, with a search for lower electronic states, in the DFT code, 7 runs (120 atoms): 43 to 202 s each on one H100.", "r²SCAN relaxation, in which at least one calculation stopped for want of memory, 8 runs: 244 to 764 s each on 8 vCPUs (AMD EPYC, AMD EPYC 9755, Intel Xeon 6975P-C).", "r²SCAN relaxation (120 atoms): 495 s on 16 vCPUs (Intel Xeon).", "r²SCAN relaxation, 7 runs (120 atoms): 23 to 60 s each on one H100.", "PBEsol single point, with a search for lower electronic states, in the DFT code, 4 runs (120 atoms): 51 to 78 s each on one H100.", "RPBE single point, with a search for lower electronic states, in the DFT code, 4 runs (120 atoms): 46 to 62 s each on one H100."]}